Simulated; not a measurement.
{"formula": "Y2ScAuC", "space_group": "P4/mmm", "property": "relaxed structure and formation energy", "method": {"name": "r²SCAN", "program": "our DFT code", "known_error": "On alloys and other crystals with few anions or none in our tests, it missed measured formation enthalpies by 0.05 eV per atom and volumes by 1.5% on average. Its competing phases and elements may have used any of our builds. Put on one zero, their energies agreed within 0.13 meV per atom in nine of ten, but about one magnetic run in fifty ended in another state."}, "notes": ["A learned potential took the relaxation's first steps, and DFT finished it. No distortion of lower symmetry was looked for, except any that an order of spins or orbitals brings, so the crystal may be unstable against one.", "The values with spin–orbit coupling rest on a further run, with no atom moved and the spins started along c. All the others leave it out. In our tests on six compounds, our DFT code and VASP differed by 0.01 eV per atom on average in the coupling's effect on the formation energy.", "The hull is built from a list of measured and predicted phases of these elements, in the same method. Most of those were relaxed by a learned potential and then loosely by DFT, which in a few left the potential's cell as it was.", "In our tests the cohesive energies of 22 transition metals missed by 0.4 eV per atom on average, and a compound carries its elements' errors in proportion.", "The states at the Fermi level are averaged over about 0.1 eV.", "Our list of phases has no other structure of this formula, so none was compared."], "caution": "Some of these results are doubtful; see the notes after them.", "structure": {"cell": {"a": 4.905, "c": 4.379}, "sites": [["Y", "2e", 0, 0.5, 0.5], ["Sc", "1a", 0, 0, 0], ["Au", "1c", 0.5, 0.5, 0], ["C", "1b", 0, 0, 0.5]], "relaxed_in": "r²SCAN", "before_relaxation": {"source": "a calculated one from the Alexandria database", "space_group": "P4/mmm", "cell": {"a": 4.925, "c": 4.401}, "sites": [["Y", "2e", 0, 0.5, 0.5], ["Sc", "1a", 0, 0, 0], ["Au", "1c", 0.5, 0.5, 0], ["C", "1b", 0, 0, 0.5]]}}, "values": {"formation_energy_eV_per_atom": -0.613, "energy_above_hull_meV_per_atom": 79, "cohesive_energy_eV_per_atom": 5.27, "band_gap_eV": 0.0, "states_at_fermi_level_per_eV_per_atom": 0.85, "unenhanced_sommerfeld_coefficient_mJ_per_K2_per_mol_of_atoms": 2.01, "density_g_per_cm3": 6.81, "volume_Å3_per_atom": 21.07, "magnetic_order": "ferromagnetic", "kind_of_order_is_decided_in_this_method": false, "net_moment_μB_per_formula_unit": 0.29, "formation_energy_with_spin_orbit_eV_per_atom": -0.631, "band_gap_with_spin_orbit_eV": 0.0, "dimensions_of_bonding": 3, "is_polar": false, "nearest_neighbours_Å": {"Sc–C": 2.19, "Y–C": 2.45, "Y–Au": 3.29}, "neighbours": {"Y": "2 C at 2.45 Å (180° apart), 4 Sc at 3.29 Å, 4 Au at 3.29 Å and 4 Y at 3.47 Å", "Sc": "2 C at 2.19 Å (180° apart), 8 Y at 3.29 Å and 4 Au at 3.47 Å", "Au": "8 Y at 3.29 Å and 4 Sc at 3.47 Å [cuboctahedron]", "C": "2 Sc at 2.19 Å (180° apart) and 4 Y at 2.45 Å [CSc₂Y₄ octahedron]"}, "lowest_mixture_of_other_formulas": [{"formula": "Sc4C3", "space_group": "I-43d", "share_of_atoms": 0.35, "formation_energy_eV_per_atom": -0.641, "structure_is_from": "the Materials Project"}, {"formula": "Y2Au", "space_group": "Pnma", "share_of_atoms": 0.3, "formation_energy_eV_per_atom": -0.709, "structure_is_from": "the Materials Project"}, {"formula": "Y3AuC", "space_group": "Pnma", "share_of_atoms": 0.25, "formation_energy_eV_per_atom": -0.637, "structure_is_by_analogy": true}, {"formula": "YAu", "space_group": "Cmcm", "share_of_atoms": 0.1, "formation_energy_eV_per_atom": -0.957, "structure_is_from": "the Materials Project"}], "energy_above_that_mixture_meV_per_atom": 79}, "notes_on_the_results": {"notes": ["The formation energy is relative to hcp Y (ferromagnetic in r²SCAN, unlike the real metal; the moments lower that metal by about 40 meV per Y atom), hcp Sc (ferromagnetic in r²SCAN, unlike the real metal; the moments lower that metal by about 40 meV per Sc atom), fcc Au and graphite.", "The magnetic order is undecided, since no order with opposed spins was tried. DFT often gives a metal weak moments that the real one lacks, so this one's may not be real.", "Its states at the Fermi level have no value with spin–orbit coupling, since the ground state and the further runs with it and without it don't all have the same net moment, which may or may not be the coupling's doing.", "The moments vanish in a run with spin–orbit coupling, so the magnetic order that is given may exist only without it."]}, "run_times": {"relaxation_and_ground_state": ["The learned potential PET-MAD, first guess at the structure, which DFT may not use (5 atoms): 15 s on 4 vCPUs (AMD EPYC).", "Our DFT code, r²SCAN single point, 6 runs (5 atoms): from 4 s (288 k-points, light settings) to 15 s (784 k-points, spin-polarised) on 4 vCPUs, summing to 54 s.", "Our DFT code, r²SCAN relaxation (5 atoms, 360 k-points, spin-polarised, 4 steps): 16 s on 4 vCPUs (Intel Xeon).", "Our DFT code, r²SCAN relaxation (5 atoms, 784 k-points, spin-polarised, 4 steps): 19 s on 16 vCPUs (Intel Xeon).", "Our DFT code, r²SCAN single point with band energies (5 atoms, 784 k-points, bands at 207 k-points, spin-polarised): 13 s on 16 vCPUs (Intel Xeon).", "Our DFT code, r²SCAN single point with density of states (5 atoms, 250 k-points, 2,000-point k-mesh for the density of states, spin-polarised): 21 s on 4 vCPUs (Intel Xeon).", "Our DFT code, r²SCAN+SOC single point with density of states (5 atoms, 250 k-points, 2,000-point k-mesh for the density of states): 50 s on 16 vCPUs (Intel Xeon).", "Together these used 29 vCPU-minutes."]}}